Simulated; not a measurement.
{"formula": "MgAl2O4", "space_group": "Cmcm", "property": "Raman spectrum", "method": {"name": "harmonic modes at Γ, from force constants, Born charges and Raman tensors by perturbation theory in r²SCAN, with Placzek's formula for a powder's areas at 532 nm and 300 K, off resonance", "program": "The DFT code for the Raman tensors for the vibrations, the Born charges and the permittivity for the crystal's structure, with our own scripts for the modes, their symmetries and their areas", "known_error": "In our tests on 40 insulators, half of 110 measured Raman lines were met within 1.4%, and nine in ten within 7%; the line of largest area was the one that is measured strongest in 8 of 10 crystals (whose spectra we took from memory), and no efficiency was set against a measured one."}, "notes": ["Strongest means of largest area. Widths aren't calculated, and a narrow line may stand taller.", "Only a few kinds of bond are examined in naming a mode's motion, so it may also stretch others.", "The remaining notes are on the crystal's structure and ground state.", "The gap in r²SCAN is typically 20 to 30% too narrow, by our tests."], "values": {"lines_allowed_by_symmetry": 18, "strongest_line_cm-1": 698, "strongest_line_percent_of_area": 27, "strongest_line_efficiency_1e-9_per_cm_per_sr": 3.6, "total_efficiency_1e-9_per_cm_per_sr": 13, "lines": [{"frequency_cm-1": 194, "symmetry": "B1g", "area_percent_of_strongest": 3, "kinetic_energy_and_motion": "Mg 71%, O 23%"}, {"frequency_cm-1": 252, "symmetry": "Ag", "area_percent_of_strongest": 11, "kinetic_energy_and_motion": "Mg 58%, O 27%, Al 15%"}, {"frequency_cm-1": 274, "symmetry": "B2g", "area_percent_of_strongest": 19, "kinetic_energy_and_motion": "Al 91%"}, {"frequency_cm-1": 278, "symmetry": "B1g", "area_percent_of_strongest": "<1", "kinetic_energy_and_motion": "Al 83%"}, {"frequency_cm-1": 286, "symmetry": "B3g", "area_percent_of_strongest": 7, "kinetic_energy_and_motion": "Mg 91%"}, {"frequency_cm-1": 359, "symmetry": "B3g", "area_percent_of_strongest": 1, "kinetic_energy_and_motion": "Al 78%, O 22%"}, {"frequency_cm-1": 443, "symmetry": "Ag", "area_percent_of_strongest": 50, "kinetic_energy_and_motion": "O 59%, Mg 28%"}, {"frequency_cm-1": 448, "symmetry": "B1g", "area_percent_of_strongest": 4, "kinetic_energy_and_motion": "O 79%, Mg 19%"}, {"frequency_cm-1": 491, "symmetry": "Ag", "area_percent_of_strongest": 51, "kinetic_energy_and_motion": "Al 82%"}, {"frequency_cm-1": 498, "symmetry": "B3g", "area_percent_of_strongest": 5, "kinetic_energy_and_motion": "O 87%"}, {"frequency_cm-1": 517, "symmetry": "B2g", "area_percent_of_strongest": 14, "kinetic_energy_and_motion": "O 91%; stretches Al–O"}, {"frequency_cm-1": 527, "symmetry": "B1g", "area_percent_of_strongest": 15, "kinetic_energy_and_motion": "O 92%; stretches Al–O"}, {"frequency_cm-1": 581, "symmetry": "B3g", "area_percent_of_strongest": "<1", "kinetic_energy_and_motion": "Al 85%; stretches Al–O"}, {"frequency_cm-1": 606, "symmetry": "Ag", "area_percent_of_strongest": 40, "kinetic_energy_and_motion": "O 82%"}, {"frequency_cm-1": 633, "symmetry": "B3g", "area_percent_of_strongest": "<1", "kinetic_energy_and_motion": "O 96%; stretches Al–O"}, {"frequency_cm-1": 654, "symmetry": "Ag", "area_percent_of_strongest": 22, "kinetic_energy_and_motion": "Al 62%, O 33%"}, {"frequency_cm-1": 698, "symmetry": "Ag", "area_percent_of_strongest": 100, "kinetic_energy_and_motion": "O 85%; stretches Al–O"}, {"frequency_cm-1": 806, "symmetry": "B3g", "area_percent_of_strongest": 25, "kinetic_energy_and_motion": "O 74%, Al 20%; stretches Al–O"}], "optical_modes_by_where_symmetry_allows_them": {"Raman": "6Ag + 4B1g + 2B2g + 6B3g", "infrared": "7B1u + 7B2u + 4B3u", "neither Raman nor infrared": "3Au"}, "mean_electronic_permittivity": 3.09}, "measured": ["Measured on MgAl2O4 (Fd-3m): electronic permittivity 3 (from n squared).", "Measured on MgAl2O4 (Fd-3m): electronic permittivity 2.95 (square of refractive index, labelled sodium D line).", "Measured on MgAl2O4 (Fd-3m): electronic permittivity 2.77 (300 K, infrared reflectance)."], "structure": {"cell": {"a": 2.775, "b": 9.17, "c": 9.372}, "sites": [["Mg", "4c", 0, 0.1113, 0.25], ["Al", "8f", 0, 0.3656, 0.0731], ["O", "4a", 0, 0, 0], ["O", "4c", 0, 0.4518, 0.25], ["O", "8f", 0, 0.2699, 0.6101]], "relaxed_in": "r²SCAN", "starting_structure": "a calculated one from the Open Quantum Materials Database"}, "ground_state": {"method": "r²SCAN", "program": "dft", "energy_above_hull_meV_per_atom": 97, "magnetic_order": "none"}, "notes_on_the_results": {"notes": ["In the vibration at 698 cm⁻¹, with the largest move of an atom taken as 0.1 Å, the first-order changes of length include −0.02 to +0.09 Å for Al–O (1.84 to 1.98 Å long, and changing most at 1.93) and −0.06 to +0.01 Å for Mg–O (2.02 to 2.20 Å long, and changing most at 2.20).", "For the three strongest lines, the sites with at least 15% of the kinetic energy are: O3 (83%) in the Ag line at 698 cm⁻¹; Al (82%) in the Ag line at 491 cm⁻¹; O3 (35%), Mg (28%) and O2 (24%) in the Ag line at 443 cm⁻¹. An element's sites are numbered in the structure's order.", "A separate calculation of its harmonic spectrum, by frozen waves, found no imaginary mode at its own wavevectors.", "The structure was relaxed with older ones. The vibrations, the Born charges and the permittivity have the older ones too.", "The remaining notes are on the crystal's structure and ground state.", "The crystal lies 97 meV per atom above another structure of this formula, a measured one (COD 9005807) in space group Fd-3m."]}, "run_times": {"this_property": ["r²SCAN DFPT Γ-point phonons, permittivity and Born charges with their ground state (14 atoms, 80 k-points, further k-points of its own for the field's response): 14 s on 16 vCPUs (AMD EPYC).", "r²SCAN DFPT Raman tensors and χ⁽²⁾ with their ground state (14 atoms, 24 k-points, further k-points of its own for the field's response): 32 s on 16 vCPUs (Intel Xeon).", "Together these used 12 vCPU-minutes."]}}